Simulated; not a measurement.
{"fragment": "RuCl2", "formula": "RuCl2", "face": "CsCl-type RuSi(110)", "about": "Part of a network of reactions for the thermal atomic layer deposition of RuSi on itself. The slab was cut from the crystal at rev-vdW-DF2's lattice (a = 2.931 Å), and is 6.3 Å thick, with its lowest 50% of atoms held and Ru and Si outermost. In rev-vdW-DF2 it had the lowest surface energy of 8 endings of 5 low-index faces that aren't polar, each in its smallest cell, at chemical potentials midway between those of the film's equilibria with its two neighbouring solids. In rev-vdW-DF2's tests of this slab with Cl, CO and an adatom, a finer k-mesh than the energies' moved an energy of adsorption by up to 0.03 eV (1.5%), a wider cell (where the site was the same) by 0.02 eV (1.1%), and more held layers by 0.04 eV (2.2%), where the percentages are of those energies' mean size. The film is taken to be this form of the crystal, though it may grow in another, or be amorphous.", "method": "Plane-wave PAW DFT. rev-vdW-DF2 made the structures and vibrations, from starts that learned potentials proposed, and r²SCAN+rVV10, optB88-vdW and RPBE are single points on those structures. optB88-vdW is close kin to rev-vdW-DF2, so their agreement shows little, and RPBE has no dispersion, so it binds large fragments too weakly. A star marks what is adsorbed. Each fragment is alone in its cell on a clean face, where a film that grows is crowded and rough. Energies are electronic, with no zero-point energy unless they say so. The slab is Ru32Si32, with its lowest 32 atoms held, in a cell of 0.97 nm² by 22.5 Å, with a dipole correction. Its k-mesh is 2×2 shifted for structures and 3×3 for energies, which are extrapolated from a Gaussian smearing of 0.2 eV. Each energy had a search for lower electronic states. rev-vdW-DF2's also tested for a magnet, and the other methods have spin only where it found one. Free molecules and solids were relaxed in rev-vdW-DF2 too, in cells and meshes of their own, and each method has one cutoff for them and the slab. Atoms count as bonded within 1.22 times the sum of their covalent radii plus 0.1 Å, and hollows of different stacking aren't told apart. Wavenumbers are with the slab held still, so by the reduced mass the stretch of a bond to one of its atoms is too low, by up to about half where that atom is much the lighter.", "search": "The learned potential PET-MAD relaxed 112 starts, which were made by docking it at random sites. It then tried 64 changes to the lowest. Another learned potential relaxed 144 more starts. DFT relaxed 2 of the proposed structures.", "known_errors": ["Against 9 binding energies of H, O and small molecules on Ru, Rh and Ir, derived from measurements, the mean absolute error was 0.33 eV (29% of the mean size) in rev-vdW-DF2, 0.49 (43%) in r²SCAN+rVV10, 0.33 (29%) in optB88-vdW and 0.29 (25%) in RPBE. In rev-vdW-DF2, all of them were too strong. RPBE's error is mostly that of NH₃ and two alkanes, which it binds too weakly or not at all. In rev-vdW-DF2, 7 differences between them of over 0.2 eV (0.61 on average) were 25% off, and 100% had the right sign. So rev-vdW-DF2 missed our pass mark (0.2 eV and 25%, with differences under 50% off and 85% right in sign). Trends between faces are barely tested. No measured case had a halogen, a precursor or a large ligand, or was on Mo or a compound.", "In all 26 whole reactions that were checked against tabulated enthalpies (of metal halides, carbonyls and RuO₄), all four methods put the way from the gaseous precursor to the film too far uphill, by a mean 1.6 to 1.9 eV a molecule (47% to 57% of the mean size). Their spread doesn't show this error, and how it's shared among the steps is unknown.", "A random 75 early fragments were searched again, about three times as hard and from another seed. In rev-vdW-DF2 that found a state over 0.1 eV lower (3% of a mean formation energy) in 6 of them, by at most 0.8 eV. The larger ones among them had had about 50 to 65 starts on PET-MAD, where later ones have 112."], "first_starts_that_became_something_else_on_PET-MAD": {"RuCl* + Cl*": 22}, "formation_energy_eV": {"reaction": "Ru(solid) + 2 HCl(g) → RuCl2* + H2(g)", "rev-vdW-DF2": -1.05, "r²SCAN+rVV10": -1.29, "optB88-vdW": -1.18, "RPBE": -0.33, "range": "0.96 eV, 100% of their mean size (0.24 eV without RPBE)", "signs": "agree"}, "in_rev-vdW-DF2": {"bonded": "Ru to 2 Ru and 2 Si; Cl to 1 Ru (×2)", "bonds_to_the_slab_Å": {"Ru1–Si(s)": [2.29, 2.29], "Ru1–Ru(s)": [2.81, 2.81], "Cl2–Ru(s)": [2.48], "Cl3–Ru(s)": [2.48]}, "own_bonds_Å": {"Ru1–Cl2": 2.31, "Ru1–Cl3": 2.31}, "bader_charge_e": -1.15, "bader_charges_e": {"Ru1": -0.25, "Cl2": -0.45, "Cl3": -0.45}, "work_function_eV": {"clean": 5.14, "with_it": 5.32}, "d_band_centre_of_the_bonded_atoms_when_clean_eV": -1.33, "largest_move_of_a_slab_atom_Å": 0.16, "wavenumbers_cm-1": "72 75 97 136 181 185 195 292 330", "poses_and_their_eV_above_it_on_the_structures_mesh": [["Ru to 2 Ru and 2 Si; Cl to 1 Ru (×2)", 0.0], ["Ru to 2 Ru and 2 Si; Cl to 1 Ru (×2)", 0.36]], "structure_Å": "Ru1 0.00 0.00 1.68; Cl2 -1.79 1.27 2.41; Cl3 1.79 -1.26 2.41; Si(s) 0.90 1.27 0.01; Si(s) -0.90 -1.27 0.01; Ru(s) 1.80 -1.27 -0.07; Ru(s) -1.80 1.28 -0.07"}, "run_times": ["a search for a fragment's poses with the learned potential PET-MAD (67 atoms): 308 s on 16 vCPUs (AMD EPYC).", "relaxations with a learned potential, and not DFT (67 atoms): 21 s on one shared H100.", "rev-vdW-DF2 relaxation of a slab, 3 runs (64 to 67 atoms): 22 to 118 s each on 16 vCPUs (AMD EPYC).", "rev-vdW-DF2 single point on a slab, with a search for lower electronic states, 3 runs (64 to 67 atoms): 13 to 249 s each on 16 vCPUs (AMD EPYC, Intel Xeon).", "r²SCAN+rVV10 single point on a slab, with a search for lower electronic states, 2 runs (64 to 67 atoms): 57 to 119 s each on 16 vCPUs (AMD EPYC).", "optB88-vdW single point on a slab, with a search for lower electronic states, 2 runs (64 to 67 atoms): 25 to 32 s each on 16 vCPUs (AMD EPYC).", "RPBE single point on a slab, with a search for lower electronic states, 2 runs (64 to 67 atoms): 15 to 27 s each on 16 vCPUs (AMD EPYC).", "rev-vdW-DF2 force constants of an adsorbate by finite differences in the DFT code (67 atoms): 186 s on 16 vCPUs (AMD EPYC)."]}